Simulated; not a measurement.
{"formula": "Na3AsSO3·7H2O", "space_group": "P2_1", "property": "electric field gradients and quadrupole couplings", "method": {"name": "r²SCAN", "program": "dft", "known_error": "In our tests on 74 crystals, 83 quadrupole couplings of various elements lay typically 10% from the measured ones, and within 25% four times in five, though small ones can be far off."}, "notes": ["The gradients are for atoms at rest. Vzz is the tensor's principal value of largest size. A coupling is the size of eQVzz/h, for the isotope's tabulated quadrupole moment Q (Stone, IAEA, INDC(NDS)-0833, 2021). A site's number counts its element's sites in the structure's order.", "Our tests had no ²H. Where water or a CH₃, NH₃ or NH₄ group turns, a measured coupling is an average, and can be far smaller.", "The remaining notes are on the crystal's structure and ground state.", "The gap in r²SCAN is typically 20 to 30% too narrow, by our tests."], "caution": "Some of these results are doubtful; see the notes after them.", "structure": {"cell": {"a": 6.643, "b": 12.646, "c": 6.913, "beta": 91.45}, "sites": [["Na", "2a", 0.2321, 0, 0.2083], ["Na", "2a", 0.2119, 0.9032, 0.6644], ["Na", "2a", 0.2155, 0.2621, 0.3341], ["H", "2a", 0.0008, 0.3095, 0.6838], ["H", "2a", 0.1216, 0.4144, 0.6528], ["H", "2a", 0.1858, 0.6874, 0.5986], ["H", "2a", 0.1747, 0.1177, 0.6173], ["H", "2a", 0.1909, 0.7022, 0.8253], ["H", "2a", 0.1949, 0.1744, 0.9519], ["H", "2a", 0.3463, 0.5438, 0.5939], ["H", "2a", 0.3164, 0.5141, 0.8168], ["H", "2a", 0.3651, 0.8163, 0.0051], ["H", "2a", 0.4041, 0.098, 0.5693], ["H", "2a", 0.4356, 0.7569, 0.4443], ["H", "2a", 0.4263, 0.1676, 0.0139], ["H", "2a", 0.5365, 0.8688, 0.4019], ["H", "2a", 0.4784, 0.4046, 0.0465], ["As", "2a", 0.1986, 0.6209, 0.2028], ["O", "2a", -0.0071, 0.3807, 0.6227], ["O", "2a", 0.0221, 0.1848, 0.7595], ["O", "2a", 0.1149, 0.7207, 0.7049], ["O", "2a", 0.2655, 0.0802, 0.5275], ["O", "2a", 0.2884, 0.1637, 0.0633], ["O", "2a", 0.3265, 0.6855, 0.0299], ["O", "2a", 0.3382, 0.6307, 0.4131], ["O", "2a", 0.3787, 0.8922, -0.0275], ["O", "2a", 0.3704, 0.4894, 0.6954], ["O", "2a", 0.4928, 0.8215, 0.5038], ["S", "2a", 0.1437, 0.4616, 0.11]], "relaxed_in": "r²SCAN", "starting_structure": "a calculated one from the Materials Project"}, "values": {"sites": {"Na1": {"Vzz_1e21_V_per_m2": 1.41, "asymmetry": 0.19, "isotope": "23Na", "quadrupole_coupling_size_MHz": 3.54, "highest_NQR_line_MHz": 1.78}, "Na2": {"Vzz_1e21_V_per_m2": -0.56, "asymmetry": 0.9, "isotope": "23Na", "quadrupole_coupling_size_MHz": 1.42, "highest_NQR_line_MHz": 0.799}, "Na3": {"Vzz_1e21_V_per_m2": -1.59, "asymmetry": 0.68, "isotope": "23Na", "quadrupole_coupling_size_MHz": 3.99, "highest_NQR_line_MHz": 2.14}, "H1": {"Vzz_1e21_V_per_m2": 2.8, "asymmetry": 0.15, "isotope": "2H", "quadrupole_coupling_size_MHz": 0.193, "highest_NQR_line_MHz": 0.152}, "H2": {"Vzz_1e21_V_per_m2": 3.75, "asymmetry": 0.1, "isotope": "2H", "quadrupole_coupling_size_MHz": 0.259, "highest_NQR_line_MHz": 0.201}, "H3": {"Vzz_1e21_V_per_m2": 3.47, "asymmetry": 0.12, "isotope": "2H", "quadrupole_coupling_size_MHz": 0.24, "highest_NQR_line_MHz": 0.187}, "H4": {"Vzz_1e21_V_per_m2": 2.77, "asymmetry": 0.12, "isotope": "2H", "quadrupole_coupling_size_MHz": 0.192, "highest_NQR_line_MHz": 0.15}, "H5": {"Vzz_1e21_V_per_m2": 2.95, "asymmetry": 0.12, "isotope": "2H", "quadrupole_coupling_size_MHz": 0.204, "highest_NQR_line_MHz": 0.159}, "H6": {"Vzz_1e21_V_per_m2": 3.15, "asymmetry": 0.13, "isotope": "2H", "quadrupole_coupling_size_MHz": 0.218, "highest_NQR_line_MHz": 0.17}, "H7": {"Vzz_1e21_V_per_m2": 2.9, "asymmetry": 0.13, "isotope": "2H", "quadrupole_coupling_size_MHz": 0.2, "highest_NQR_line_MHz": 0.157}, "H8": {"Vzz_1e21_V_per_m2": 3.9, "asymmetry": 0.09, "isotope": "2H", "quadrupole_coupling_size_MHz": 0.27, "highest_NQR_line_MHz": 0.209}, "H9": {"Vzz_1e21_V_per_m2": 3.0, "asymmetry": 0.13, "isotope": "2H", "quadrupole_coupling_size_MHz": 0.207, "highest_NQR_line_MHz": 0.162}, "H10": {"Vzz_1e21_V_per_m2": 3.27, "asymmetry": 0.11, "isotope": "2H", "quadrupole_coupling_size_MHz": 0.226, "highest_NQR_line_MHz": 0.176}, "H11": {"Vzz_1e21_V_per_m2": 3.17, "asymmetry": 0.11, "isotope": "2H", "quadrupole_coupling_size_MHz": 0.219, "highest_NQR_line_MHz": 0.17}, "H12": {"Vzz_1e21_V_per_m2": 3.1, "asymmetry": 0.12, "isotope": "2H", "quadrupole_coupling_size_MHz": 0.214, "highest_NQR_line_MHz": 0.167}, "H13": {"Vzz_1e21_V_per_m2": 3.66, "asymmetry": 0.09, "isotope": "2H", "quadrupole_coupling_size_MHz": 0.253, "highest_NQR_line_MHz": 0.195}, "H14": {"Vzz_1e21_V_per_m2": 3.82, "asymmetry": 0.1, "isotope": "2H", "quadrupole_coupling_size_MHz": 0.264, "highest_NQR_line_MHz": 0.204}, "As": {"Vzz_1e21_V_per_m2": 1.92, "asymmetry": 0.19, "Vzz_axis": "at 70° to its shortest bond (to O)", "isotope": "75As", "quadrupole_coupling_size_MHz": 14.4, "highest_NQR_line_MHz": 7.25}, "O1": {"Vzz_1e21_V_per_m2": -12.7, "asymmetry": 0.89, "isotope": "17O", "quadrupole_coupling_size_MHz": 7.84, "highest_NQR_line_MHz": 2.11}, "O2": {"Vzz_1e21_V_per_m2": 12.3, "asymmetry": 0.08, "isotope": "17O", "quadrupole_coupling_size_MHz": 7.64, "highest_NQR_line_MHz": 2.29}, "O3": {"Vzz_1e21_V_per_m2": -12.6, "asymmetry": 0.88, "isotope": "17O", "quadrupole_coupling_size_MHz": 7.79, "highest_NQR_line_MHz": 2.1}, "O4": {"Vzz_1e21_V_per_m2": -11.7, "asymmetry": 0.92, "isotope": "17O", "quadrupole_coupling_size_MHz": 7.25, "highest_NQR_line_MHz": 1.95}, "O5": {"Vzz_1e21_V_per_m2": -12.1, "asymmetry": 0.88, "isotope": "17O", "quadrupole_coupling_size_MHz": 7.51, "highest_NQR_line_MHz": 2.03}, "O6": {"Vzz_1e21_V_per_m2": 12.3, "asymmetry": 0.08, "isotope": "17O", "quadrupole_coupling_size_MHz": 7.64, "highest_NQR_line_MHz": 2.29}, "O7": {"Vzz_1e21_V_per_m2": 11.8, "asymmetry": 0.05, "isotope": "17O", "quadrupole_coupling_size_MHz": 7.33, "highest_NQR_line_MHz": 2.2}, "O8": {"Vzz_1e21_V_per_m2": -13.2, "asymmetry": 0.88, "isotope": "17O", "quadrupole_coupling_size_MHz": 8.2, "highest_NQR_line_MHz": 2.21}, "O9": {"Vzz_1e21_V_per_m2": -12.7, "asymmetry": 0.91, "isotope": "17O", "quadrupole_coupling_size_MHz": 7.85, "highest_NQR_line_MHz": 2.11}, "O10": {"Vzz_1e21_V_per_m2": -12.5, "asymmetry": 0.92, "isotope": "17O", "quadrupole_coupling_size_MHz": 7.72, "highest_NQR_line_MHz": 2.07}, "S": {"Vzz_1e21_V_per_m2": 20.9, "asymmetry": 0.02, "isotope": "33S", "quadrupole_coupling_size_MHz": 35.2, "highest_NQR_line_MHz": 17.6}}}, "ground_state": {"method": "r²SCAN", "program": "dft", "energy_above_hull_meV_per_atom": 0, "magnetic_order": "none"}, "notes_on_the_results": {"notes": ["By Löwdin's projections, As's p orbital along the axis of Vzz holds 0.69 electrons, and the two across it 0.74 each on average. These counts move charge from anions to cations, so they compare only between sites with like neighbours, and to about 0.03 electron. In our tests an imbalance of under 0.2 electron followed the gradient poorly.", "Where the asymmetry is near 1, Vzz's sign and axis say little."]}, "run_times": {"this_property": ["r²SCAN single point with electric field gradients (58 atoms, 64 k-points): 38 s on 16 vCPUs (AMD EPYC).", "r²SCAN single point (58 atoms, 64 k-points): 66 s on 16 vCPUs (AMD EPYC).", "Together these used 28 vCPU-minutes."]}}